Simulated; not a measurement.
{"title": "AlCl₃(g) → AlCl₂* + Cl*, at two neighbouring top atoms (bare Si and bare Si) on otherwise H-covered 4H-SiC(0001)", "sort": "dissociative adsorption", "process": "epitaxy on 4H-SiC from the vapour, or its doping, pretreatment or contamination", "equation": "AlCl₃(g) → AlCl₂* + Cl*", "surface": "H-covered 4H-SiC(0001): the face that ends in Si. Each dangling bond bears H, except at the reacting site. The site is two neighbouring top atoms (Si and Si), which are bare. What it costs to uncover a site isn't counted. In the equation, * marks a group on the surface.", "molecules": ["aluminium trichloride"], "series": [{"series": "dissociative adsorption, as the reaction changes (crystal: 4H-SiC; face: (0001); cover of the other sites: H; at two neighbouring top atoms (bare Si and bare Si))", "what_changes": "the reaction", "here": "AlCl₃(g) → AlCl₂* + Cl*"}, {"series": "dissociative adsorption, as the face changes (reaction: AlCl₃(g) → AlCl₂* + Cl*; crystal: 4H-SiC; cover of the other sites: H)", "what_changes": "the face", "here": "(0001), at two neighbouring top atoms (bare Si and bare Si)"}], "method": {"slab": "The slab has 8 atomic layers, and was built at the bulk's r²SCAN+rVV10 lattice constants. Its lowest two layers are held, as is the underside's ending of H. The top's reconstruction and cover were chosen, and weren't tested against others. For this record DFT relaxed all but the 36 held atoms of the slab's 118 (Si₄₈C₄₈H₂₂), in a periodic cell of 10.65 by 10.65 Å at 120° (0.98 nm²) that is 25 Å high.", "dft": "Plane-wave PAW DFT in our DFT code, with a cutoff of 510 eV (around which the plane waves fade out), a 2×2 mesh of k-points shifted from Γ by 0.5 and 0.5 of a step, Gaussian smearing of 0.02 eV and a dipole correction. Each gas is one molecule in a box, at the same cutoff. Structures were converged on r²SCAN+rVV10's own forces, to 0.03 eV/Å unless a doubt says otherwise, by our optimiser, in which a learned potential only chooses the next point. Each energy is then a single point with a search for lower electronic states, magnetic ones included. The values in HSE06-D3(BJ), rev-vdW-DF2, RPBE and ωB97M-V are such single points on r²SCAN+rVV10's structures, and not those methods' own minima or saddles. RPBE has no dispersion term, so can put a state that dispersion binds, as it does a large adsorbed molecule, far too high.", "search": "Paths were searched with the potential PET-MAD (PET-MAD-S 1.6, learned from r²SCAN without spin), with D3(BJ) added. From 2 choices of reacting atoms it relaxed 80 poses with the bonds half made, tried to climb from 2 of them to saddles, and drove the bonds from 26 other starts, and found 26 paths, repeats included. One of the lowest paths was then tried in DFT. A lower path, or another reaction altogether, may exist. Any barrier between the gas and the path's start wasn't searched for in DFT."}, "known_errors": ["This sort of step missed our check against measurements. Against 3 measured activation energies of hydrides' and HCl's sticking on Si(001) and Ge(001), with zero-point terms added and the lowest of our mechanisms for each, r²SCAN+rVV10 was off by 0.33 eV on average (98% of their mean size), and too low in each. On the same structures the error was 0.26 eV (77%) in HSE06-D3(BJ), 0.21 eV (62%) in rev-vdW-DF2, 0.19 eV (57%) in RPBE. An apparent activation energy of sticking is only a rough measure of the saddle's energy from the gas.", "In 94 random steps of this kind, a second search with two to four times the tries found a path more than 0.1 eV lower, or one with no barrier, in 6, where barriers averaged 1.0 eV. Six slower ones hadn't ended, and neither search can find a mechanism that wasn't among its routes.", "On our structures, mostly of non-metals, VASP's single points repeated 133 of r²SCAN+rVV10's barriers to 0.008 eV on average (1% of their mean size), and 159 reaction energies to 0.012 eV (1%). A finer k-mesh moved such values by under 0.01 eV on average (under 1%), and by 0.17 eV at most.", "Energies are electronic ones, extrapolated to no smearing, with no zero-point, thermal or entropy terms and no spin–orbit coupling. They hold for this slab and coverage, and the slab's size wasn't varied for this case."], "doubts": ["Some of these results are doubtful; see the notes after them."], "reacting_bonds": {"site_and_mechanism": "AlCl₂ goes to a surface Si atom and Cl to the other", "bonds_to_form": ["Al119–Si5", "Cl120–Si1"], "bonds_to_break": ["Al119–Cl120"]}, "outcome": "No saddle was found, and the barrier is unknown. The atoms were dragged into the product's bonding, and fell out of it when they were let go.", "values": [{"quantity": "barrier", "definition": "No saddle was found, in r²SCAN+rVV10. The other methods didn't test that.", "eV": null}], "states": {"about": "All of these are r²SCAN+rVV10's, unless a key names another method. An atom's number is its place in the cell, and a bonded neighbour is any atom within about 1.3 times the sum of the covalent radii, which at a saddle can be a mere contact. Energies count from the surface before the step, with any arriving gas far away. Atoms' moments are Hirshfeld's. A slab's gap and edges are those of the whole thin slab at its k-points, surface states and underside included, so they aren't the material's own. Those points omit Γ, so they can overstate even the slab's gap, and serve only to compare states. Where a molecule has no bound empty level, its LUMO is a state of its box. The dipole is the whole cell's, and is positive where its positive end is on top.", "in_order": [{"state": "the surface before the step", "is": "a minimum", "bonded_neighbours_Å": {"Si1": "C23 1.88, C15 1.88, C13 1.88", "Si5": "C19 1.88, C15 1.88, C18 1.88"}, "bader_charges_e": {"Si1": 2.16, "Si5": 2.16}, "moments_muB": {"cell": -2.0, "Si1": -0.61, "Si5": -0.61, "C15": -0.11}, "gap_eV": {"r²SCAN+rVV10": 1.67, "HSE06-D3(BJ)": 2.09}, "band_edges_from_the_vacuum_eV": {"r²SCAN+rVV10": {"highest_filled": -5.28, "lowest_empty": -3.61}, "HSE06-D3(BJ)": {"highest_filled": -5.52, "lowest_empty": -3.43}}, "dipole_e_Å": -1.01}, {"state": "the arriving gas", "is": "a molecule of AlCl₃", "lengths_Å": {"Al119–Cl120": 2.07}, "bonded_neighbours_Å": {"Al119": "Cl121 2.07, Cl122 2.07, Cl120 2.07", "Cl120": "Al119 2.07"}, "bader_charges_e": {"Al119": 2.44, "Cl120": -0.81}, "homo_lumo_gap_eV": {"r²SCAN+rVV10": 6.51, "HSE06-D3(BJ)": 7.14}}, {"state": "the path's start", "is": "a minimum", "energy_eV": -3.02, "lengths_Å": {"Al119–Si5": 2.5, "Cl120–Si1": 2.17, "Al119–Cl120": 2.56}, "bonded_neighbours_Å": {"Si1": "C15 1.85, C13 1.86, C23 1.86, Cl120 2.17", "Si5": "C19 1.90, C18 1.91, C15 1.91, Al119 2.50", "Al119": "Cl122 2.10, Cl121 2.10, Cl120 2.56, Si5 2.50", "Cl120": "Si1 2.17, Al119 2.56"}, "bader_charges_e": {"Si1": 2.89, "Si5": 1.54, "Al119": 2.29, "Cl120": -0.81, "sum over the atoms from the gas": -0.17}, "gap_eV": {"r²SCAN+rVV10": 3.1, "HSE06-D3(BJ)": 3.7}, "dipole_e_Å": -1.45}, {"state": "the path's end", "is": "no minimum, but the point to which the atoms were dragged", "energy_eV": -2.96, "lengths_Å": {"Al119–Si5": 2.5, "Cl120–Si1": 2.12, "Al119–Cl120": 2.95}}]}, "structures": {"about": "Positions in Å of the reacting groups and the atoms that hold them, with the vacuum along +z. The slab is periodic in its plane, so two bonded atoms may be printed a cell apart. The minima and saddles are r²SCAN+rVV10's.", "the path's start": "Si1 1.77 0.02 15.17; Si5 1.78 3.07 15.33; C13 3.55 0.00 14.63; C15 0.88 1.54 14.62; C18 3.55 3.07 14.64; C19 0.89 4.61 14.64; C23 0.89 -1.53 14.65; Al119 1.76 2.66 17.79; Cl120 1.77 0.15 17.34; Cl121 0.01 2.87 18.95; Cl122 3.49 2.89 18.96"}, "notes_on_the_results": {"doubts": ["The path's start is a minimum at -3.02 eV in r²SCAN+rVV10, in which Al119–Cl120 parted already. No saddle was located for that, and the path covers only the way on from there.", "The total spin changes between the reactants apart and the path's start. The crossing between the spin states wasn't calculated, and may lie higher or slow the step.", "The program warned of the electronic state or energy of the surface before the step (changed order)."]}, "run_times": ["relaxations with the learned potential PET-MAD and D3(BJ) (118 atoms): 30 s on 8 vCPUs (Intel Xeon).", "r²SCAN+rVV10 relaxation in our DFT code, with the learned potential PET-MAD choosing the steps, 6 runs (118 to 122 atoms): 95 to 211 s each on 16 vCPUs (AMD EPYC).", "r²SCAN+rVV10 single point in our DFT code, with a search for lower electronic states, 8 runs (118 to 122 atoms): 82 to 338 s each on 16 vCPUs (AMD EPYC).", "search for the step's paths with the learned potential PET-MAD and D3(BJ) (122 atoms): 655 s on 16 vCPUs (AMD EPYC).", "r²SCAN+rVV10 relaxation of a molecule in our DFT code, with the learned potential PET-MAD choosing the steps (4 atoms): 15 s on 8 vCPUs (AMD EPYC).", "r²SCAN+rVV10 single point of a molecule in our DFT code, with a search for lower electronic states (4 atoms): 17 s on 8 vCPUs (AMD EPYC).", "r²SCAN+rVV10 search for saddles and their ends in our DFT code, with the learned potential PET-MAD choosing the steps (122 atoms): 1,361 s on 16 vCPUs (Intel Xeon).", "rev-vdW-DF2 single point of a molecule in our DFT code, with a search for lower electronic states (4 atoms): 14 s on 8 vCPUs (AMD EPYC).", "RPBE single point of a molecule in our DFT code, with a search for lower electronic states (4 atoms): 5 s on 8 vCPUs (AMD EPYC).", "HSE06-D3(BJ) single point of a molecule in our DFT code, with a search for lower electronic states (4 atoms): 14 s on 8 vCPUs (AMD EPYC).", "ωB97M-V single point of a molecule in our DFT code, with a search for lower electronic states (4 atoms): 46 s on 8 vCPUs (AMD EPYC).", "rev-vdW-DF2 single point in our DFT code, with a search for lower electronic states, 2 runs (118 to 122 atoms): 43 to 92 s each on 16 vCPUs (AMD EPYC).", "RPBE single point in our DFT code, with a search for lower electronic states, 2 runs (118 to 122 atoms): 86 to 91 s each on 16 vCPUs (AMD EPYC, Intel Xeon).", "HSE06-D3(BJ) single point in our DFT code, with a search for lower electronic states (118 atoms): 13 s on one H200.", "ωB97M-V single point in our DFT code, with a search for lower electronic states (118 atoms): 35 s on one H200.", "HSE06-D3(BJ) single point in our DFT code, with a search for lower electronic states (122 atoms): 642 s on 16 vCPUs (Intel Xeon).", "ωB97M-V single point in our DFT code, with a search for lower electronic states (122 atoms): 841 s on 16 vCPUs (AMD EPYC).", "r²SCAN+rVV10 force constants by finite differences in our DFT code (4 atoms): 72 s on 8 vCPUs (AMD EPYC).", "r²SCAN+rVV10 force constants by finite differences in our DFT code, 2 runs (118 to 122 atoms): 641 to 5,460 s each on 16 vCPUs (AMD EPYC, Intel Xeon).", "search for the lowest product with the learned potential PET-MAD and D3(BJ) (122 atoms): 134 s on 16 vCPUs (Intel Xeon)."]}